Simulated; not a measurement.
{"formula": "Fe3(PO4)2", "space_group": "P2_1/c", "property": "magnetic ordering temperature, exchange couplings and magnons", "method": {"name": "r²SCAN+U (U = 2.5 eV on Fe) fit to collinear orders' energies, with a classical Monte Carlo", "program": "The DFT code and UppASD 6.0.2", "known_error": "On oxides and fluorides with a U it was mostly too low, and came within a quarter of the measured ordering temperature for 7 of 9 in our first test but only 1 of 11 in a second, where it gave 0.1 to 2 times the measured one, and it was far too high for a ferromagnetic iodide."}, "notes": ["These values belong to the calculated collinear order, which may well not be the real one, and another order would have others.", "The couplings are from the energies of collinear orders, with the relaxed crystal held. 98 runs were made, in cells of up to 104 atoms. The k-meshes have 8 to 20 points.", "The model leaves out anisotropy, which can hold a collinear order against a small gain.", "The Curie–Weiss temperature is much rougher than an ordering temperature, and can have the wrong sign where couplings compete.", "A coupling's neighbours are the number of such pairs that an atom of its first site has, on average.", "With the same couplings, quantum spins S would have mean-field and Curie–Weiss temperatures (S + 1)/S times as large as these classical ones.", "With a U the couplings and magnons may still be too strong. Classical spins order too low, which can hide that in the temperature.", "An element's sites are numbered as they come in the structure.", "The remaining notes are on the crystal's structure and ground state.", "A real form can lie above another if it is made at high pressure or temperature. DFT can also misrank two forms, as r²SCAN puts rutile above anatase, and hcp Co above bcc.", "In our tests on oxides, the gap in r²SCAN with a U missed measured ones by 0.5 eV on average, and was about as often too wide as too narrow.", "r²SCAN+U can choose the wrong magnetic order, or give one to a crystal that really has none."], "caution": "Some of these results are doubtful; see the notes after them.", "structure": {"cell": {"a": 8.893, "b": 11.179, "c": 6.181, "beta": 99.75}, "sites": [["Fe", "4e", 0.0717, 0.1169, 0.1283], ["Fe", "4e", 0.2749, 0.0859, 0.6677], ["Fe", "4e", 0.3621, 0.6931, 0.6179], ["P", "4e", 0.0939, 0.6348, 0.891], ["P", "4e", 0.3966, 0.0877, 0.1946], ["O", "4e", 0.0561, 0.2057, 0.6079], ["O", "4e", 0.0746, 0.5617, 0.6746], ["O", "4e", 0.1317, 0.5607, 0.0982], ["O", "4e", 0.2254, 0.7235, 0.8739], ["O", "4e", 0.2747, 0.0878, 0.9832], ["O", "4e", 0.3023, 0.126, 0.3704], ["O", "4e", 0.4663, 0.5385, 0.7378], ["O", "4e", 0.479, 0.6791, 0.3257]], "relaxed_in": "r²SCAN+U (U = 2.5 eV on Fe)", "starting_structure": "a measured one from the Crystallography Open Database"}, "values": {"curie_temperature_K": null, "mean_field_temperature_K": null, "curie_weiss_temperature_K": -30, "model_keeps_the_order": false, "magnon_bandwidth_meV": null, "mean_spins_with_what_they_induce_μB": {"Fe1": 4.0, "Fe2": 4.0, "Fe3": 4.0}, "chief_couplings": [{"pair": "Fe1–Fe1", "distance_Å": 3.21, "neighbours": 1, "spins": "parallel", "J_meV": 2.46}, {"pair": "Fe1–Fe1", "distance_Å": 4.29, "neighbours": 2, "spins": "parallel", "J_meV": -0.02}, {"pair": "Fe1–Fe1", "distance_Å": 5.62, "neighbours": 1, "spins": "parallel", "J_meV": 0.01}, {"pair": "Fe1–Fe1", "distance_Å": 5.98, "neighbours": 2, "spins": "parallel", "J_meV": -0.39}, {"pair": "Fe1–Fe1", "distance_Å": 6.18, "neighbours": 2, "spins": "parallel", "J_meV": -0.13}, {"pair": "Fe1–Fe1", "distance_Å": 7.26, "neighbours": 2, "spins": "parallel", "J_meV": 0.0}, {"pair": "Fe3–Fe3", "distance_Å": 3.34, "neighbours": 2, "spins": "opposed", "J_meV": -0.95}, {"pair": "Fe3–Fe3", "distance_Å": 5.29, "neighbours": 1, "spins": "parallel", "J_meV": -0.2}, {"pair": "Fe3–Fe3", "distance_Å": 6.18, "neighbours": 2, "spins": "parallel", "J_meV": -0.04}, {"pair": "Fe3–Fe3", "distance_Å": 6.21, "neighbours": 2, "spins": "opposed", "J_meV": -0.32}, {"pair": "Fe2–Fe3", "distance_Å": 3.49, "neighbours": 1, "spins": "half opposed", "J_meV": -0.7}, {"pair": "Fe2–Fe3", "distance_Å": 4.16, "neighbours": 1, "spins": "half opposed", "J_meV": 0.18}, {"pair": "Fe2–Fe3", "distance_Å": 4.77, "neighbours": 1, "spins": "half opposed", "J_meV": -0.24}, {"pair": "Fe2–Fe3", "distance_Å": 5.59, "neighbours": 1, "spins": "half opposed", "J_meV": -0.09}, {"pair": "Fe2–Fe3", "distance_Å": 6.15, "neighbours": 1, "spins": "half opposed", "J_meV": -0.25}, {"pair": "Fe2–Fe3", "distance_Å": 6.15, "neighbours": 1, "spins": "half opposed", "J_meV": -0.09}, {"pair": "Fe2–Fe3", "distance_Å": 6.38, "neighbours": 1, "spins": "half opposed", "J_meV": -0.4}, {"pair": "Fe2–Fe3", "distance_Å": 6.85, "neighbours": 1, "spins": "half opposed", "J_meV": -0.01}, {"pair": "Fe2–Fe3", "distance_Å": 6.91, "neighbours": 1, "spins": "half opposed", "J_meV": 0.0}, {"pair": "Fe1–Fe2", "distance_Å": 3.53, "neighbours": 1, "spins": "opposed", "J_meV": 0.52}, {"pair": "Fe1–Fe2", "distance_Å": 3.64, "neighbours": 1, "spins": "opposed", "J_meV": -3.49}, {"pair": "Fe1–Fe2", "distance_Å": 3.77, "neighbours": 1, "spins": "opposed", "J_meV": -2.44}, {"pair": "Fe1–Fe2", "distance_Å": 4.19, "neighbours": 1, "spins": "opposed", "J_meV": -0.6}, {"pair": "Fe1–Fe2", "distance_Å": 5.81, "neighbours": 1, "spins": "opposed", "J_meV": 0.0}, {"pair": "Fe1–Fe2", "distance_Å": 6.17, "neighbours": 1, "spins": "opposed", "J_meV": -0.05}, {"pair": "Fe1–Fe2", "distance_Å": 6.2, "neighbours": 1, "spins": "opposed", "J_meV": -0.53}, {"pair": "Fe1–Fe2", "distance_Å": 6.8, "neighbours": 1, "spins": "opposed", "J_meV": -0.02}, {"pair": "Fe1–Fe3", "distance_Å": 3.99, "neighbours": 1, "spins": "half opposed", "J_meV": 0.12}, {"pair": "Fe1–Fe3", "distance_Å": 4.33, "neighbours": 1, "spins": "half opposed", "J_meV": -0.18}, {"pair": "Fe1–Fe3", "distance_Å": 4.89, "neighbours": 1, "spins": "half opposed", "J_meV": -0.09}, {"pair": "Fe1–Fe3", "distance_Å": 5.45, "neighbours": 1, "spins": "half opposed", "J_meV": -0.39}, {"pair": "Fe1–Fe3", "distance_Å": 5.57, "neighbours": 1, "spins": "half opposed", "J_meV": -0.16}, {"pair": "Fe1–Fe3", "distance_Å": 5.89, "neighbours": 1, "spins": "half opposed", "J_meV": -0.07}, {"pair": "Fe1–Fe3", "distance_Å": 5.97, "neighbours": 1, "spins": "half opposed", "J_meV": -0.64}, {"pair": "Fe1–Fe3", "distance_Å": 6.31, "neighbours": 1, "spins": "half opposed", "J_meV": 0.01}, {"pair": "Fe1–Fe3", "distance_Å": 6.47, "neighbours": 1, "spins": "half opposed", "J_meV": -0.01}, {"pair": "Fe1–Fe3", "distance_Å": 6.59, "neighbours": 1, "spins": "half opposed", "J_meV": 0.01}, {"pair": "Fe1–Fe3", "distance_Å": 7.12, "neighbours": 1, "spins": "half opposed", "J_meV": 0.0}, {"pair": "Fe2–Fe2", "distance_Å": 4.8, "neighbours": 2, "spins": "parallel", "J_meV": -0.14}, {"pair": "Fe2–Fe2", "distance_Å": 5.18, "neighbours": 1, "spins": "parallel", "J_meV": -0.15}, {"pair": "Fe2–Fe2", "distance_Å": 5.34, "neighbours": 1, "spins": "parallel", "J_meV": -0.01}, {"pair": "Fe2–Fe2", "distance_Å": 5.57, "neighbours": 1, "spins": "parallel", "J_meV": -0.61}, {"pair": "Fe2–Fe2", "distance_Å": 6.18, "neighbours": 2, "spins": "parallel", "J_meV": -0.63}, {"pair": "Fe2–Fe2", "distance_Å": 7.16, "neighbours": 1, "spins": "parallel", "J_meV": -0.01}]}, "ground_state": {"method": "r²SCAN+U", "program": "dft", "energy_above_hull_meV_per_atom": 15, "magnetic_order": "ferrimagnetic"}, "notes_on_the_results": {"notes": ["They are fitted to E = −Σ J e·e over pairs of unit vectors, so a positive J favours parallel spins. There are 53 couplings, out to 7.4 Å, which take in those of longer bonds. Of the couplings, 9 are too small to tell from none, and taken as none. The fit has no separate term for one bond within that reach, at 7.29 Å, so its coupling is either missing or taken in by others. The fit misses the energies by 0.00 meV per spin, where those energies span 6.3 meV per spin.", "All of one atom's couplings add up to: Fe1 +8.02, Fe2 +4.30, Fe3 +2.26 meV. In such a sum each counts as positive where it favours this order. In the model, parallel spins lie 6.3 meV per spin above this order, with the structure held.", "Cooled in UppASD, the model ends in a spiral or canted state, 0.73 meV per spin below this order. That gain is 23.1% of the cooled state's energy. In that state the Fe1–Fe2 pairs at 3.77 Å that are opposed in this order have a mean cosine of −0.60, and the Fe2–Fe2 pairs at 6.18 Å that are parallel in this order have a mean cosine of −0.78.", "In a classical Monte Carlo (UppASD) the cooled state orders at 12 K, against 31 K in mean field. Since that state isn't the collinear order that was calculated, neither of its temperatures is given as a value.", "The remaining notes are on the crystal's structure and ground state.", "The crystal lies 15 meV per atom above another structure of this formula, a measured one (COD 9017503) in space group P2_1/c too but with its atoms arranged differently.", "Its opposed Fe moments are equal, as in an antiferromagnet, and it counts as ferrimagnetic only because no symmetry relates their sites."]}, "run_times": {"this_property": ["r²SCAN+U single point, 98 runs (spin-polarised): from 21 s (52 atoms, 20 k-points) to 2.1 min (104 atoms, 12 k-points) on 16 vCPUs (AMD EPYC), summing to 86 min.", "UppASD, classical Heisenberg Monte Carlo temperature scan with the model's ground state (12 spins and 162 couplings per cell, supercells of some thousands of spins): 39 s on 16 vCPUs (Intel Xeon).", "Together these used 23 vCPU-hours."]}}